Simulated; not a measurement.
{"fragment": "CCHC", "formula": "C3H", "covered_by": "CH3C*, 4 in the cell, or 4.0 a nm²", "face": "Rh(111)", "about": "Part of a network of reactions for the thermal atomic layer deposition of Rh on itself. The slab was cut from the crystal at rev-vdW-DF2's lattice (a = 3.811 Å), and is 6.6 Å thick, with its lowest 50% of atoms held. In rev-vdW-DF2's tests of this slab with Cl, CO and an adatom, a finer k-mesh than the energies' moved an energy of adsorption by up to 0.01 eV (0.6%), a wider cell (where the site was the same) by 0.04 eV (2.1%), and more held layers by 0.06 eV (3.0%), where the percentages are of those energies' mean size. The clean slab has no moment in rev-vdW-DF2, but r²SCAN+rVV10 has a magnetic state that is 3 meV an atom lower, which isn't used.", "method": "Plane-wave PAW DFT in our DFT code. rev-vdW-DF2 made the structures and vibrations, from starts that learned potentials proposed, and r²SCAN+rVV10, optB88-vdW and RPBE are single points on those structures. optB88-vdW is close kin to rev-vdW-DF2, so their agreement shows little. RPBE has no dispersion, so it binds large fragments too weakly, to the slab and to each other. A star marks what is adsorbed. Energies are electronic, with no zero-point energy unless they say so. PET-MAD ran with D3 dispersion. The slab is Rh64, with its lowest 32 atoms held, in a cell of 1.01 nm² by 22.5 Å, with a dipole correction. Its k-mesh is 2×2 shifted for structures and 3×3 shifted for energies, which are extrapolated from a Gaussian smearing of 0.2 eV. Each energy had a search for lower electronic states. rev-vdW-DF2's also tested for a magnet, and the other methods have spin only where it found one. In a bond or a structure the slab's atoms are marked (s) and the layer's (l), and z is from the slab's highest atom under the layer alone. Atoms count as bonded within 1.22 times the sum of their covalent radii plus 0.1 Å, and hollows of different stacking aren't told apart. Wavenumbers are with the slab held still, so by the reduced mass the stretch of a bond to one of its atoms is too low, by up to about half where that atom is much the lighter. The layer is held still too, so the stretch of a heavy atom's bond to one of its light atoms can be several times too low. The layer's copies are spectators, and whatever the equation names is added to them. Every structure has that same count, which stay whole on the slab but are arranged anew, and its energy is taken against the layer alone, as its own search arranged it, which needn't be the lowest way. What is added can squeeze the spectators into the rest of a small cell, which can cost more than on a wide face at this coverage. Only a metal atom that is added, bare or in a complex, may bond to spectators, and not if one of its ligands is their like. Any other bond to one counts as another species, and so as another step. Whether such a layer would form, or last at a process's temperature, isn't tested here.", "the_layer_alone_in_rev-vdW-DF2": {"copies_by_their_bonds": {"C to 3 Rh": 4}}, "known_errors": ["Against 9 binding energies of H, O and small molecules on Ru, Rh and Ir, derived from measurements, the mean absolute error was 0.33 eV (29% of the mean size) in rev-vdW-DF2, 0.49 (43%) in r²SCAN+rVV10, 0.33 (29%) in optB88-vdW and 0.29 (25%) in RPBE. In rev-vdW-DF2, all of them were too strong. RPBE's error is mostly that of NH₃ and two alkanes, which it binds too weakly or not at all. In rev-vdW-DF2, 7 differences between them of over 0.2 eV (0.61 on average) were 25% off, and 100% had the right sign. So rev-vdW-DF2 missed our pass mark (0.2 eV and 25%, with differences under 50% off and 85% right in sign). Trends between faces are barely tested. No measured case had a halogen, a precursor or a large ligand, or was on Mo or a compound.", "That check is of clean faces. Among spectators only two values were checked, water's binding among O on Ru and CO's barrier to burning among O on Rh (with 0.44 of a layer, against the measured 0.5), and the mean absolute error was 0.18 eV (20% of the mean size) in rev-vdW-DF2, 0.33 (37%) in r²SCAN+rVV10, 0.18 (21%) in optB88-vdW and 0.27 (30%) in RPBE. These are too few for a pass.", "A lower arrangement may exist. A fragment that is no step's reactant has seldom had such a start.", "Of 161 random states and tops on covered faces, a search twice as long from another seed found one lower by over 0.1 eV for 29 (18%), by 1.12 eV at most, and only a higher one for 25. It found one for 1 of the 2 that had none.", "In 14 random cases with no spin in the narrower cells, VASP's r²SCAN+rVV10 gave the saddles' heights over their two ends within 0.008 eV of this program's on average (1.0% of their mean size), and 0.04 eV at worst."], "search": "The learned potential PET-MAD relaxed 56 starts, and then 32 changes to the lowest. Some were set aside, as it broke up (4 starts). Another learned potential relaxed the lowest again. DFT relaxed 3 of the proposed structures.", "reaction": "3 CH4(g) → CCHC* + 5.5 H2(g)", "its_energy_eV": {"covered": {"rev-vdW-DF2": 3.94, "r²SCAN+rVV10": 4.25, "optB88-vdW": 4.06, "RPBE": 5.11, "range": "1.17 eV, 27% of their mean size (0.31 eV without RPBE)", "signs": "agree"}, "clean": {"rev-vdW-DF2": 3.86, "r²SCAN+rVV10": 4.15, "optB88-vdW": 4.0, "RPBE": 4.9}}, "rise_from_the_clean_face_eV": {"rev-vdW-DF2": 0.08, "r²SCAN+rVV10": 0.1, "optB88-vdW": 0.06, "RPBE": 0.21, "range": "0.15 eV, 133% of their mean size (0.04 eV without RPBE)", "signs": "agree"}, "in_rev-vdW-DF2": {"bonded": "C to 3 Rh (×2); C to 1 Rh", "bonded_on_the_clean_face": "C to 3 Rh (×2); C to 1 Rh", "bonds_to_the_slab_Å": {"C1–Rh(s)": [1.94, 2.04, 2.08], "C2–Rh(s)": [2.16], "C4–Rh(s)": [1.95, 2.04, 2.07]}, "own_bonds_Å": {"C1–C2": 1.45, "C2–H3": 1.1, "C2–C4": 1.45}, "bader_charge_e": -0.66, "bader_charges_e": {"C1": -0.32, "C2": -0.06, "H3": 0.06, "C4": -0.33}, "work_function_eV": {"the_layer_alone": 4.1, "with_it": 4.0}, "wavenumbers_cm-1": "303 309 425 462 494 527 628 789 1047 1127 1185 3019", "to_the_nearest_spectators_Å": ["C1–C(l) 3.02", "C4–C(l) 3.33", "C1–H(l) 3.66"], "structure_Å": "C1 0.00 0.00 1.25; C2 -1.20 -0.40 1.96; H3 -1.21 -1.12 2.79; C4 -2.40 0.01 1.26; Rh(s) -1.21 -1.00 -0.12; Rh(s) 0.18 1.45 -0.02; Rh(s) 1.50 -0.91 0.21; Rh(s) -2.55 1.47 -0.02; Rh(s) -3.87 -0.91 0.18; C(l) 1.50 -2.62 1.28; C(l) -5.26 -1.67 1.37; H(l) 0.18 3.21 3.00"}, "run_times": ["a search for a fragment's layers with the learned potential PET-MAD (124 atoms): 2,012 s on 16 vCPUs (AMD EPYC).", "anneals by molecular dynamics, and relaxations with a learned potential, and not DFT (84 atoms): 97 s on one shared H100.", "relaxations with a learned potential, and not DFT, 2 runs (84 to 88 atoms): 1 to 2 s each on one shared H100.", "rev-vdW-DF2 relaxation of a slab in our DFT code, 8 runs (84 to 88 atoms): 39 to 283 s each on 16 vCPUs (AMD EPYC, Intel Xeon).", "rev-vdW-DF2 single point on a slab in our DFT code, with a search for lower electronic states, 3 runs (84 to 88 atoms): 71 to 295 s each on 16 vCPUs (AMD EPYC, Intel Xeon).", "a search for a fragment's poses with the learned potential PET-MAD (68 atoms): 337 s on 16 vCPUs (AMD EPYC).", "a search for a fragment's poses among spectators with the learned potential PET-MAD (88 atoms): 351 s on 16 vCPUs (Intel Xeon).", "r²SCAN+rVV10 single point on a slab in our DFT code, with a search for lower electronic states, 2 runs (84 to 88 atoms): 99 to 236 s each on 16 vCPUs (AMD EPYC, Intel Xeon).", "optB88-vdW single point on a slab in our DFT code, with a search for lower electronic states, 2 runs (84 to 88 atoms): 45 to 56 s each on 16 vCPUs (AMD EPYC).", "RPBE single point on a slab in our DFT code, with a search for lower electronic states, 2 runs (84 to 88 atoms): 30 to 82 s each on 16 vCPUs (AMD EPYC, Intel Xeon).", "rev-vdW-DF2 force constants of an adsorbate by finite differences in our DFT code (88 atoms): 669 s on 16 vCPUs (Intel Xeon)."]}